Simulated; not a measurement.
{"formula": "K5PuF9", "space_group": "Cmc2_1", "property": "Bader charges", "method": {"name": "r²SCAN+U (U = 1 eV on Pu), with Bader's analysis of the density", "program": "our DFT code", "known_error": "In our tests on over 100 crystals, our DFT code's and VASP's mean charges of an element differed by 0.01 e in the median, and by about 0.3 e at most, in perchlorates, where our DFT code's match a calculation with all the electrons."}, "notes": ["Sites are numbered by element in the order of the structure's list, and are given only where an element's atoms differ by 0.05 e or more.", "A Bader charge is not an oxidation state: in a salt it's usually smaller, and in an alloy it also counts how the atoms share the space.", "Our own script averages the atoms' charges, and gives any maximum of the density on a bond between two like atoms of a non-metal or metalloid to those atoms.", "The values leave out spin–orbit coupling.", "The remaining notes are on the crystal's structure and ground state.", "With spin–orbit coupling a gap in r²SCAN+U is usually too narrow, so it needn't be nearer the real one than the gap without.", "r²SCAN+U can choose the wrong magnetic order, or give one to a crystal that really has none."], "caution": "The crystal's structure or ground state is in some doubt; see the notes after the results.", "values": {"mean_charges_e": {"K": 0.89, "Pu": 2.78, "F": -0.8}, "charges_of_unlike_sites_e": {"F1": -0.87, "F2": -0.81, "F3": -0.81, "F4": -0.79, "F5": -0.79, "F6": -0.79, "F7": -0.79}, "mean_basin_volumes_Å3": {"K": 18.9, "Pu": 14.8, "F": 15.8}}, "structure": {"cell": {"a": 7.834, "b": 12.648, "c": 10.374}, "sites": [["K", "4a", 0, 0.0807, 0], ["K", "8b", 0.2406, 0.1409, 0.3407], ["K", "8b", 0.25, 0.3977, 0.1908], ["Pu", "4a", 0, 0.3389, 0.54], ["F", "4a", 0, 0.0204, 0.2504], ["F", "4a", 0, 0.154, 0.5134], ["F", "4a", 0, 0.2522, 0.7418], ["F", "4a", 0, 0.3026, 0.3278], ["F", "4a", 0, 0.4575, 0.7008], ["F", "8b", 0.182, 0.4652, 0.469], ["F", "8b", 0.2328, 0.2205, 0.0673]], "relaxed_in": "r²SCAN+U (U = 1 eV on Pu)", "starting_structure": "a guess, made by putting other elements into another crystal's structure, and relaxing or resizing it with learned potentials"}, "ground_state": {"method": "r²SCAN+U", "program": "our DFT code", "energy_above_hull_meV_per_atom": 0, "magnetic_order": "ferromagnetic", "kind_of_order_is_decided_in_this_method": false}, "notes_on_the_results": {"notes": ["The remaining notes are on the crystal's structure and ground state.", "The ground state's moments on plutonium are the spins alone, without the orbital moments that spin–orbit coupling brings. The real moments on plutonium, and their order, may be quite different, or they may vanish.", "The magnetic order is undecided, since the lowest states are too close to rank with confidence."]}, "run_times": {"this_property": ["Our DFT code, r²SCAN+U single point with Bader charges (30 atoms, 96 k-points, spin-polarised): 2.8 min on 16 vCPUs (Intel Xeon)."]}}